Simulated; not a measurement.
{"formula": "GaAl2As3", "space_group": "Cc", "property": "point defect", "of": {"defect": "interstitial H"}, "method": {"name": "HSE06 supercell at one k-point, with the atoms held where r²SCAN left them after a search in PBEsol, and corrected for its size", "program": "VASP 6.6.1, with our DFT code for the band gap and the permittivities, and pydefect 0.10.1 for the correction", "known_error": "Hydrogen's levels were 0.09 eV from measured ones on average in eight semiconductors."}, "notes": ["Charges from +1 to −1 were calculated, in a supercell of 48 atoms whose images lie 10.6 Å apart. There, at one mean-value k-point, away from Γ, VASP relaxed eleven defect structures with PBEsol, and then, with r²SCAN, the best at each charge that the defect held. A relaxation stops, often at its first step in the second functional, once it is predicted to gain under 4 meV more in the first or 8 meV in the second, and that gain is counted. One that runs out of steps may have up to 50 meV left. The size correction (after Kumagai and Oba) uses a static permittivity of 11.2.", "Only its likeliest places were calculated, so a lower one may have been missed. Only the nearest neighbours are listed, so longer bonds may be left out.", "The remaining notes are on the crystal's structure and ground state.", "The gap in r²SCAN is typically 20 to 30% too narrow, by our tests."], "values": {"host_band_gap_eV": 2.08, "stable_charges": [1, -1], "transition_levels": [{"charges": "+1/-1", "above_valence_band_eV": 0.95, "below_conduction_band_eV": 1.12}]}, "structure": {"cell": {"a": 6.948, "b": 12.043, "c": 6.948, "beta": 109.41}, "sites": [["Ga", "4a", 0, 0.0831, 0], ["Al", "4a", 0.0001, 0.2499, 0.4999], ["Al", "4a", 0.4993, 0.0834, 0.4999], ["As", "4a", 0.3745, 0.4166, 0.1248], ["As", "4a", 0.3749, 0.2501, 0.6251], ["As", "4a", 0.3752, 0.0834, 0.125]], "relaxed_in": "r²SCAN", "starting_structure": "a calculated one from the Alexandria database"}, "ground_state": {"method": "r²SCAN", "program": "our DFT code", "energy_above_hull_meV_per_atom": 3, "magnetic_order": "none"}, "notes_on_the_results": {"notes": ["VASP then ran HSE06 on three of the defect's structures and on the perfect cell, with the atoms held. Those are the states that were stable in r²SCAN or might become so, and the hybrid hasn't tested any other charge. The valence-band top is the perfect cell's highest level, moved by r²SCAN's step from its k-point to the true top, and the gap of 2.1 eV is HSE06's by our DFT code.", "As the Fermi level rises through the gap, the defect's charge goes from +1 to −1. (+1/−1) lies 0.95 eV above the valence-band top and 1.12 eV below the conduction-band bottom. It takes more than one electron at once (negative U), and there the charge 0 lies 0.72 eV higher.", "Counting from the valence-band top, the study from r²SCAN's energies, in the same gap, has (+1/−1) at 0.91 eV.", "At a charge of +1, it has 1 As at 1.51 Å and 1 Al at 1.82 Å. At a charge of −1, it has 1 Al at 1.78 Å."]}, "run_times": {"this_property": ["Our DFT code, r²SCAN single point (12 atoms, 36 k-points): 12 s on 4 vCPUs (AMD EPYC).", "Our DFT code, HSE06 single point with band energies (12 atoms, 36 k-points, bands at 1 k-point): 69 s on 16 vCPUs (AMD EPYC).", "Our DFT code, r²SCAN single point with band energies (12 atoms, 80 k-points, bands at 4 k-points): 15 s on 4 vCPUs (AMD EPYC).", "Our DFT code, r²SCAN DFPT Γ-point phonons, permittivity and Born charges with their ground state (12 atoms, 4×4×4 k-mesh, 6×6×6 k-mesh for the density and further k-points of its own for the field's response): 83 s on 16 vCPUs (AMD EPYC).", "pydefect, finite-size charge corrections, 13 runs: 2 to 3 s each on 4 vCPUs, summing to 31 s.", "Its runs, timed or not, include those on the perfect crystal, and the semilocal search for the defect's structures."]}}